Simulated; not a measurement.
{"formula": "In2BP3O12", "space_group": "P6_3/m", "property": "Raman spectrum", "method": {"name": "harmonic modes at Γ, from force constants, Born charges and Raman tensors by perturbation theory in r²SCAN, with Placzek's formula for a powder's areas at 532 nm and 300 K, off resonance", "program": "The DFT code, with our own scripts for the modes, their symmetries and their areas", "known_error": "In our tests on 40 insulators, half of 110 measured Raman lines were met within 1.4%, and nine in ten within 7%; the line of largest area was the one that is measured strongest in 8 of 10 crystals (whose spectra we took from memory), and no efficiency was set against a measured one."}, "notes": ["Strongest means of largest area. Widths aren't calculated, and a narrow line may stand taller.", "Only a few kinds of bond are examined in naming a mode's motion, so it may also stretch others.", "The remaining notes are on the crystal's structure and ground state.", "The gap in r²SCAN is typically 20 to 30% too narrow, by our tests."], "caution": "Some of these results are doubtful; see the notes after them.", "values": {"lines_allowed_by_symmetry": 28, "strongest_line_cm-1": 329, "strongest_line_percent_of_area": 29, "strongest_line_efficiency_1e-9_per_cm_per_sr": 54, "total_efficiency_1e-9_per_cm_per_sr": 180, "lines": [{"frequency_cm-1": 76, "symmetry": "E1g", "area_percent_of_strongest": 8, "kinetic_energy_and_motion": "In 57%, O 38%"}, {"frequency_cm-1": 107, "symmetry": "E1g", "area_percent_of_strongest": "<1", "kinetic_energy_and_motion": "O 76%"}, {"frequency_cm-1": 118, "symmetry": "E2g", "area_percent_of_strongest": 2, "kinetic_energy_and_motion": "In 54%, O 31%"}, {"frequency_cm-1": 155, "symmetry": "Ag", "area_percent_of_strongest": "<1", "kinetic_energy_and_motion": "In 55%, O 29%, P 17%"}, {"frequency_cm-1": 169, "symmetry": "E2g", "area_percent_of_strongest": 1, "kinetic_energy_and_motion": "O 60%, P 22%; shifts BP₃O₁₂ groups"}, {"frequency_cm-1": 200, "symmetry": "E1g", "area_percent_of_strongest": 4, "kinetic_energy_and_motion": "O 90%; bends BP₃O₁₂ groups"}, {"frequency_cm-1": 212, "symmetry": "Ag", "area_percent_of_strongest": 82, "kinetic_energy_and_motion": "O 70%, In 18%"}, {"frequency_cm-1": 227, "symmetry": "E2g", "area_percent_of_strongest": "<1", "kinetic_energy_and_motion": "O 66%, In 16%; bends BP₃O₁₂ groups"}, {"frequency_cm-1": 238, "symmetry": "E1g", "area_percent_of_strongest": 4, "kinetic_energy_and_motion": "O 71%, In 27%; bends BP₃O₁₂ groups"}, {"frequency_cm-1": 282, "symmetry": "Ag", "area_percent_of_strongest": 6, "kinetic_energy_and_motion": "O 59%, P 22%, In 19%; bends BP₃O₁₂ groups"}, {"frequency_cm-1": 329, "symmetry": "Ag", "area_percent_of_strongest": 100, "kinetic_energy_and_motion": "O 89%; bends BP₃O₁₂ groups"}, {"frequency_cm-1": 361, "symmetry": "E2g", "area_percent_of_strongest": "<1", "kinetic_energy_and_motion": "O 80%; bends BP₃O₁₂ groups"}, {"frequency_cm-1": 430, "symmetry": "E2g", "area_percent_of_strongest": "<1", "kinetic_energy_and_motion": "O 89%; bends BP₃O₁₂ groups"}, {"frequency_cm-1": 453, "symmetry": "E1g", "area_percent_of_strongest": 4, "kinetic_energy_and_motion": "O 94%; bends BP₃O₁₂ groups"}, {"frequency_cm-1": 453, "symmetry": "Ag", "area_percent_of_strongest": 17, "kinetic_energy_and_motion": "O 90%; bends BP₃O₁₂ groups"}, {"frequency_cm-1": 516, "symmetry": "E2g", "area_percent_of_strongest": 1, "kinetic_energy_and_motion": "O 65%, P 26%; bends BP₃O₁₂ groups"}, {"frequency_cm-1": 572, "symmetry": "Ag", "area_percent_of_strongest": 2, "kinetic_energy_and_motion": "O 67%, P 30%; bends BP₃O₁₂ groups"}, {"frequency_cm-1": 586, "symmetry": "E2g", "area_percent_of_strongest": "<1", "kinetic_energy_and_motion": "O 66%, P 32%; bends BP₃O₁₂ groups"}, {"frequency_cm-1": 595, "symmetry": "E1g", "area_percent_of_strongest": 1, "kinetic_energy_and_motion": "O 72%, P 26%; bends BP₃O₁₂ groups"}, {"frequency_cm-1": 673, "symmetry": "Ag", "area_percent_of_strongest": 22, "kinetic_energy_and_motion": "O 54%, P 46%; stretches P–O"}, {"frequency_cm-1": 888, "symmetry": "E2g", "area_percent_of_strongest": 7, "kinetic_energy_and_motion": "O 62%, P 26%; stretches P–O"}, {"frequency_cm-1": 964, "symmetry": "E2g", "area_percent_of_strongest": 10, "kinetic_energy_and_motion": "O 77%, P 22%; stretches P–O"}, {"frequency_cm-1": 1052, "symmetry": "Ag", "area_percent_of_strongest": 8, "kinetic_energy_and_motion": "O 81%, P 19%; stretches P–O"}, {"frequency_cm-1": 1072, "symmetry": "E2g", "area_percent_of_strongest": 5, "kinetic_energy_and_motion": "O 70%, P 29%; stretches P–O"}, {"frequency_cm-1": 1099, "symmetry": "Ag", "area_percent_of_strongest": 18, "kinetic_energy_and_motion": "O 76%, P 24%; stretches P–O"}, {"frequency_cm-1": 1144, "symmetry": "E1g", "area_percent_of_strongest": 33, "kinetic_energy_and_motion": "O 60%, P 40%; stretches P–O antisymmetrically"}, {"frequency_cm-1": 1187, "symmetry": "Ag", "area_percent_of_strongest": 1, "kinetic_energy_and_motion": "O 84%, P 16%; stretches B–O symmetrically"}, {"frequency_cm-1": 1377, "symmetry": "E2g", "area_percent_of_strongest": "<1", "kinetic_energy_and_motion": "B 65%, O 34%; stretches B–O antisymmetrically"}], "optical_modes_by_where_symmetry_allows_them": {"Raman": "10Ag + 7E1g + 11E2g", "infrared": "7Au + 10E1u", "neither Raman nor infrared": "8Bg + 10Bu + 7E2u"}, "mean_electronic_permittivity": 2.72}, "structure": {"cell": {"a": 8.205, "c": 7.8}, "sites": [["In", "4f", "1/3", "2/3", 0.0447], ["B", "2a", 0, 0, 0.25], ["P", "6h", 0.3501, 0.0417, 0.25], ["O", "6h", 0.0612, 0.1878, 0.25], ["O", "6h", 0.1244, 0.5131, 0.25], ["O", "12i", 0.1542, 0.735, 0.5866]], "relaxed_in": "r²SCAN", "starting_structure": "a measured one from the Crystallography Open Database"}, "ground_state": {"method": "r²SCAN", "program": "dft", "energy_above_hull_meV_per_atom": 11, "magnetic_order": "none"}, "notes_on_the_results": {"notes": ["The line at 212 cm⁻¹ is 82% as strong as the strongest, so a small error could make them change places.", "In the vibration at 329 cm⁻¹, with the largest move of an atom taken as 0.1 Å, the first-order changes of length include +0.02 Å for B–O (1.36 Å long), 0.00 to +0.02 Å for P–O (1.51 to 1.59 Å long, and changing most at 1.59) and 0.00 to +0.03 Å for In–O (2.09 to 2.22 Å long, and changing most at 2.09).", "For the three strongest lines, the sites with at least 15% of the kinetic energy are: O2 (54%) and O1 (21%) in the Ag line at 329 cm⁻¹; O3 (63%) and In (18%) in the Ag line at 212 cm⁻¹; O3 (60%) and P (40%) in the E1g line at 1144 cm⁻¹. An element's sites are numbered in the structure's order.", "A separate calculation of its harmonic spectrum, by frozen waves, found no imaginary mode at its own wavevectors."]}, "run_times": {"this_property": ["r²SCAN DFPT Γ-point phonons, permittivity and Born charges with their ground state (36 atoms, 3×3×3 k-mesh, further k-points of its own for the field's response): 1.7 min on 16 vCPUs (AMD EPYC).", "r²SCAN DFPT Raman tensors and χ⁽²⁾ with their ground state (36 atoms, 2×2×2 k-mesh, 3×3×3 k-mesh for the density and further k-points of its own for the field's response): 1.7 min on 16 vCPUs (AMD EPYC).", "Together these used 55 vCPU-minutes."]}}